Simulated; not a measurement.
{"material": "amorphous Mg₀.₇Ga₀.₃O₁.₁₅ on 3C-SiC", "family": "amorphous insulators on silicon, germanium and other cubic channels", "design": {"channel": "3C-SiC", "host": "Mg", "guest": "Ga", "share": 0.3, "nitrogen": 0}, "what": "one periodic stack of amorphous Mg₀.₇Ga₀.₃O₁.₁₅ and 3C-SiC(001), with two interfaces", "formula": "Ga14Mg33C60O74Si70", "method": "A stack is periodic, with two abrupt interfaces on 3C-SiC(001), and has no native oxide, interlayer, hydrogen or fixed charge. Both of the channel's faces end in Si. The insulator has just enough extra anions to take the electrons of the faces' cut bonds. The insulator was melted and quenched between the faces by the learned potential PET-MAD, with every mass set to 25 u, under restraints that keep the channel whole, its back bonds free of anions, the anions apart and the film unpolarised. Then r²SCAN relaxed it for up to about eight steps at one k-point, with the channel's inner planes held, and lined up the two sides by the potentials at their atoms. The insulator's edges are medians over 6 cells of the glass alone, which PET-MAD quenched and r²SCAN relaxed. They are from PBE0 with 1/ε∞ of exact exchange, in one snapshot of PET-MAD's zero-point and 300 K vibrations. The channel's edges are HSE06's at r²SCAN's lattice, with the valence edge raised as spin–orbit coupling raises r²SCAN's. The code is our DFT code, but for the channel's lattice and spin–orbit shift and the glass's ε∞, which are VASP's.", "check_against_measurements": {"summary": "This method failed its check, against internal photoemission from one group on 12 channels and photoemission from seven groups on silicon. Between channels, a change in the insulator's conduction edge over the channel's valence edge was 0.68 eV off (root mean square), where 0.5 was allowed and predicting no change gives 0.70. A change of insulator was 0.69 eV off for electrons, against 0.64, and 0.87 for holes, against 0.92. Without silica, both were about twice as far off as predicting no change. Against internal photoemission, the conduction edges of insulators other than silica lay 0.5 eV too low on silicon, on average, and 0.5 eV too high on germanium. Barriers for holes were 0.7 eV too high on average, and Al₂O₃'s and HfO₂'s on silicon 0.9 to 2.3 eV too high. Nine of the alloy channels weren't compared, SiGe among them. The channel's gap, which the barrier for electrons subtracts, is unchecked, as are the density, the permittivity and the bonds.", "properties": {}}, "caveats": ["The potential feels no long-range field, and it sets where the ions near the interface end up, and so the interface's dipole. Melting eight pairs again in r²SCAN moved their mean barriers by up to 0.7 eV, and the standard errors leave that out.", "A stack has a gap if r²SCAN gives it over 0.3 eV at its one k-point. The others are averaged in, and the mean is unsound if they are the majority.", "By our own rule, a cell is partly crystallised if its cations' strongest Bragg peak is over half a perfect crystal's. Glassy ones have 0.15 to 0.4 of it, and some lie between.", "The hybrid's gaps of these glasses can miss those of real films by about 2 eV either way. Silica's is 9.9 eV against a measured 8.9 (Afanas'ev and Stesmans, 2000)."], "this_stack": {"electron_barrier_ev": 2.628, "hole_barrier_ev": 0.493, "r2scan_gap_at_one_k_point_ev": 1.618}, "mean_of_all_stacks": {"electron_barrier_ev": 2.11, "hole_barrier_ev": 1.013, "percent_with_a_gap": 100.0}, "partly_crystallised": false, "strongest_bragg_peak_of_the_cations": 0.288, "mean_atom_of_the_channel_faces": {"bonds_to_insulator_anions": 2.05, "bonds_to_insulator_cations": 0.0, "bonds_along_the_face": 0.0, "share_with_under_four_bonds": 0.0}, "largest_force_left_ev_angstrom": 0.114, "quench_ps": 13.8, "structure_from_learned_potential": {"lattice_angstrom": [[8.708, 4.354, 0.0], [-4.354, 8.708, 0.0], [0.0, 0.0, 30.024]], "sites_fractional": [["Si", 0.9602, 0.9873, 0.4417], ["Si", 0.3199, 0.1062, 0.438], ["Si", 0.2279, 0.4138, 0.4435], ["Si", 0.5154, 0.5035, 0.4291], ["Si", 0.4025, 0.8014, 0.4295], ["Si", 0.6829, 0.8913, 0.4281], ["Si", 0.6024, 0.1996, 0.4269], ["Si", 0.8751, 0.2914, 0.435], ["Si", 0.791, 0.5925, 0.4294], ["Si", 0.0943, 0.7048, 0.4488], ["C", 0.251, 0.2542, 0.4045], ["C", 0.3505, 0.9563, 0.3986], ["C", 0.4521, 0.6508, 0.3961], ["C", 0.5515, 0.351, 0.3946], ["C", 0.6455, 0.0458, 0.3946], ["C", 0.7447, 0.7447, 0.3955], ["C", 0.8455, 0.442, 0.3969], ["C", 0.9433, 0.1431, 0.4021], ["C", 0.0433, 0.8487, 0.4057], ["C", 0.1525, 0.5527, 0.4066], ["Si", 0.0981, 0.1991, 0.3657], ["Si", 0.1939, 0.9011, 0.365], ["Si", 0.2958, 0.5998, 0.3636], ["Si", 0.3963, 0.3008, 0.3621], ["Si", 0.4959, 0.0001, 0.36], ["Si", 0.5985, 0.6989, 0.3594], ["Si", 0.7009, 0.3989, 0.3596], ["Si", 0.8006, 0.0977, 0.3614], ["Si", 0.9013, 0.7988, 0.3632], ["Si", 0.0031, 0.4987, 0.365], ["C", 0.15, 0.05, 0.3263], ["C", 0.45, 0.15, 0.3263], ["C", 0.35, 0.45, 0.3263], ["C", 0.65, 0.55, 0.3263], ["C", 0.55, 0.85, 0.3263], ["C", 0.85, 0.95, 0.3263], ["C", 0.75, 0.25, 0.3263], ["C", 0.05, 0.35, 0.3263], ["C", 0.95, 0.65, 0.3263], ["C", 0.25, 0.75, 0.3263], ["Si", 0.0, 0.0, 0.29], ["Si", 0.3, 0.1, 0.29], ["Si", 0.2, 0.4, 0.29], ["Si", 0.5, 0.5, 0.29], ["Si", 0.4, 0.8, 0.29], ["Si", 0.7, 0.9, 0.29], ["Si", 0.6, 0.2, 0.29], ["Si", 0.9, 0.3, 0.29], ["Si", 0.8, 0.6, 0.29], ["Si", 0.1, 0.7, 0.29], ["C", 0.25, 0.25, 0.2538], ["C", 0.35, 0.95, 0.2538], ["C", 0.45, 0.65, 0.2538], ["C", 0.55, 0.35, 0.2538], ["C", 0.65, 0.05, 0.2538], ["C", 0.75, 0.75, 0.2538], ["C", 0.85, 0.45, 0.2538], ["C", 0.95, 0.15, 0.2538], ["C", 0.05, 0.85, 0.2538], ["C", 0.15, 0.55, 0.2538], ["Si", 0.1, 0.2, 0.2175], ["Si", 0.2, 0.9, 0.2175], ["Si", 0.3, 0.6, 0.2175], ["Si", 0.4, 0.3, 0.2175], ["Si", 0.5, 1.0, 0.2175], ["Si", 0.6, 0.7, 0.2175], ["Si", 0.7, 0.4, 0.2175], ["Si", 0.8, 0.1, 0.2175], ["Si", 0.9, 0.8, 0.2175], ["Si", 1.0, 0.5, 0.2175], ["C", 0.15, 0.05, 0.1813], ["C", 0.45, 0.15, 0.1813], ["C", 0.35, 0.45, 0.1813], ["C", 0.65, 0.55, 0.1813], ["C", 0.55, 0.85, 0.1813], ["C", 0.85, 0.95, 0.1813], ["C", 0.75, 0.25, 0.1813], ["C", 0.05, 0.35, 0.1813], ["C", 0.95, 0.65, 0.1813], ["C", 0.25, 0.75, 0.1813], ["Si", 0.0, 0.0, 0.145], ["Si", 0.3, 0.1, 0.145], ["Si", 0.2, 0.4, 0.145], ["Si", 0.5, 0.5, 0.145], ["Si", 0.4, 0.8, 0.145], ["Si", 0.7, 0.9, 0.145], ["Si", 0.6, 0.2, 0.145], ["Si", 0.9, 0.3, 0.145], ["Si", 0.8, 0.6, 0.145], ["Si", 0.1, 0.7, 0.145], ["C", 0.25, 0.25, 0.1088], ["C", 0.35, 0.95, 0.1088], ["C", 0.45, 0.65, 0.1088], ["C", 0.55, 0.35, 0.1088], ["C", 0.65, 0.05, 0.1088], ["C", 0.75, 0.75, 0.1088], ["C", 0.85, 0.45, 0.1088], ["C", 0.95, 0.15, 0.1088], ["C", 0.05, 0.85, 0.1088], ["C", 0.15, 0.55, 0.1088], ["Si", 0.1028, 0.206, 0.0711], ["Si", 0.1988, 0.9073, 0.0733], ["Si", 0.2967, 0.5998, 0.0721], ["Si", 0.3996, 0.302, 0.0694], ["Si", 0.5025, 0.0021, 0.0736], ["Si", 0.6003, 0.6956, 0.0739], ["Si", 0.6977, 0.3968, 0.0721], ["Si", 0.8019, 0.0987, 0.0739], ["Si", 0.8997, 0.8013, 0.0741], ["Si", 0.9996, 0.5021, 0.0729], ["C", 0.1564, 0.0595, 0.0327], ["C", 0.461, 0.1502, 0.0334], ["C", 0.3403, 0.4534, 0.0298], ["C", 0.6445, 0.5451, 0.0344], ["C", 0.5527, 0.8478, 0.0401], ["C", 0.8528, 0.9496, 0.0373], ["C", 0.755, 0.246, 0.0372], ["C", 0.0502, 0.357, 0.0343], ["C", 0.9468, 0.6542, 0.0376], ["C", 0.2451, 0.7564, 0.0384], ["Si", 0.9979, 0.0081, 0.0009], ["Si", 0.3198, 0.091, 0.9964], ["Si", 0.1747, 0.4286, 0.9908], ["Si", 0.4876, 0.5221, 0.9959], ["Si", 0.3991, 0.8071, 0.0077], ["Si", 0.7045, 0.8834, 0.004], ["Si", 0.6267, 0.1729, 0.9977], ["Si", 0.8996, 0.3019, 0.0012], ["Si", 0.7994, 0.5976, 0.0024], ["Si", 0.0915, 0.7214, 0.0031], ["O", 0.0818, 0.7207, 0.5048], ["Mg", 0.3384, 0.9381, 0.6069], ["O", 0.0739, 0.8549, 0.8301], ["O", 0.4225, 0.6312, 0.5423], ["O", 0.5288, 0.3186, 0.7755], ["O", 0.0672, 0.1906, 0.8513], ["Ga", 0.824, 0.2839, 0.5727], ["O", 0.7433, 0.0235, 0.7073], ["O", 0.7492, 0.7413, 0.9765], ["O", 0.3398, 0.1725, 0.9498], ["Ga", 0.2845, 0.4298, 0.6702], ["O", 0.581, 0.0327, 0.7999], ["Mg", 0.393, 0.7281, 0.7234], ["O", 0.2496, 0.1093, 0.63], ["O", 0.2766, 0.4728, 0.6079], ["Mg", 0.5832, 0.7156, 0.8167], ["Ga", 0.7624, 0.6171, 0.5895], ["O", 0.9645, 0.3213, 0.4776], ["Ga", 0.1381, 0.0392, 0.8223], ["Mg", 0.1211, 0.5559, 0.7536], ["Mg", 0.8172, 0.1483, 0.6622], ["O", 0.5924, 0.5771, 0.6158], ["O", 0.2574, 0.2918, 0.718], ["O", 0.2727, 0.767, 0.4605], ["O", 0.0255, 0.042, 0.7635], ["O", 0.2599, 0.0014, 0.8756], ["O", 0.3963, 0.267, 0.557], ["O", 0.1816, 0.4111, 0.4966], ["O", 0.3359, 0.7534, 0.6394], ["Mg", 0.9899, 0.5017, 0.5116], ["Mg", 0.9264, 0.4519, 0.6687], ["O", 0.1303, 0.5885, 0.9725], ["O", 0.4753, 0.153, 0.4586], ["O", 0.4522, 0.3066, 0.6577], ["Mg", 0.7557, 0.5325, 0.8539], ["O", 0.4369, 0.9299, 0.545], ["Mg", 0.4251, 0.9961, 0.9099], ["Ga", 0.4098, 0.6213, 0.6035], ["Ga", 0.0563, 0.8776, 0.734], ["O", 0.5692, 0.13, 0.8822], ["O", 0.8067, 0.9333, 0.4599], ["O", 0.7985, 0.2199, 0.7952], ["Ga", 0.9442, 0.3005, 0.8227], ["O", 0.8583, 0.9915, 0.6184], ["Mg", 0.9644, 0.8593, 0.5419], ["O", 0.6524, 0.0157, 0.9758], ["O", 0.0456, 0.8625, 0.9755], ["O", 0.7284, 0.2445, 0.4578], ["Mg", 0.6912, 0.9731, 0.5846], ["Mg", 0.4789, 0.118, 0.5248], ["O", 0.7416, 0.7854, 0.5548], ["Ga", 0.3632, 0.4963, 0.847], ["Mg", 0.4692, 0.1957, 0.8238], ["Mg", 0.5969, 0.4491, 0.6666], ["O", 0.7319, 0.3033, 0.6278], ["O", 0.1182, 0.5211, 0.6853], ["Ga", 0.905, 0.8273, 0.8578], ["O", 0.8948, 0.6537, 0.8831], ["Ga", 0.3837, 0.3977, 0.7516], ["O", 0.6582, 0.2592, 0.9537], ["O", 0.3623, 0.3177, 0.867], ["Mg", 0.2263, 0.2721, 0.5943], ["Mg", 0.2099, 0.2108, 0.8966], ["O", 0.8997, 0.7614, 0.7262], ["Ga", 0.588, 0.938, 0.6876], ["Mg", 0.0827, 0.1865, 0.5104], ["Mg", 0.5515, 0.7728, 0.5264], ["Mg", 0.1492, 0.7143, 0.6639], ["Mg", 0.0616, 0.0374, 0.6213], ["O", 0.8614, 0.3686, 0.8767], ["O", 0.7163, 0.5742, 0.7895], ["O", 0.1381, 0.3581, 0.9431], ["Mg", 0.8766, 0.8358, 0.6624], ["O", 0.3907, 0.4534, 0.4608], ["O", 0.8237, 0.9891, 0.8849], ["O", 0.5463, 0.8421, 0.4588], ["O", 0.6021, 0.7593, 0.7113], ["Mg", 0.3592, 0.447, 0.5304], ["O", 0.2911, 0.6339, 0.8813], ["Ga", 0.6508, 0.9641, 0.8564], ["O", 0.4981, 0.4666, 0.9465], ["O", 0.0128, 0.0059, 0.4921], ["Mg", 0.4923, 0.293, 0.9165], ["O", 0.3598, 0.9354, 0.975], ["O", 0.417, 0.5287, 0.7055], ["O", 0.1359, 0.9134, 0.5732], ["O", 0.2865, 0.5032, 0.791], ["O", 0.942, 0.1531, 0.9739], ["O", 0.7545, 0.8433, 0.817], ["O", 0.9765, 0.2519, 0.6765], ["O", 0.253, 0.0806, 0.4858], ["Mg", 0.4757, 0.655, 0.9094], ["Mg", 0.7757, 0.1816, 0.9016], ["Mg", 0.2407, 0.8801, 0.5192], ["Mg", 0.5447, 0.2265, 0.6062], ["O", 0.0075, 0.3981, 0.7743], ["O", 0.0179, 0.2329, 0.5707], ["O", 0.4176, 0.9735, 0.7137], ["O", 0.8883, 0.6481, 0.6339], ["O", 0.6504, 0.5521, 0.4583], ["Mg", 0.7789, 0.0306, 0.7725], ["Ga", 0.4212, 0.967, 0.7752], ["Ga", 0.7491, 0.6544, 0.7347], ["O", 0.5453, 0.0068, 0.631], ["O", 0.4072, 0.7874, 0.7929], ["O", 0.8594, 0.4559, 0.9742], ["O", 0.0659, 0.8994, 0.6719], ["O", 0.6745, 0.1569, 0.5546], ["O", 0.7539, 0.4802, 0.7067], ["Mg", 0.3542, 0.1452, 0.6833], ["O", 0.9249, 0.6232, 0.4586], ["O", 0.5518, 0.5543, 0.8583], ["Mg", 0.9903, 0.4985, 0.9133], ["O", 0.2997, 0.0972, 0.7931], ["Mg", 0.267, 0.8034, 0.8487], ["Mg", 0.7172, 0.3785, 0.7642], ["Mg", 0.0631, 0.2366, 0.7338], ["O", 0.4462, 0.6813, 0.9765], ["O", 0.8378, 0.473, 0.5543], ["O", 0.5267, 0.8396, 0.8835], ["O", 0.189, 0.7429, 0.7339]]}, "structure_after_r2scan": {"lattice_angstrom": [[8.708, 4.354, 0.0], [-4.354, 8.708, 0.0], [0.0, 0.0, 30.024]], "sites_fractional": [["Si", 0.9629, 0.9869, 0.4422], ["Si", 0.3212, 0.1051, 0.4381], ["Si", 0.2292, 0.4125, 0.444], ["Si", 0.5162, 0.5033, 0.4291], ["Si", 0.4042, 0.8008, 0.4297], ["Si", 0.6846, 0.8916, 0.4282], ["Si", 0.6037, 0.1996, 0.4272], ["Si", 0.8773, 0.2918, 0.4351], ["Si", 0.7921, 0.593, 0.4295], ["Si", 0.0954, 0.7033, 0.4489], ["C", 0.2521, 0.2534, 0.4045], ["C", 0.352, 0.9556, 0.3985], ["C", 0.453, 0.6504, 0.396], ["C", 0.5524, 0.3507, 0.3946], ["C", 0.6462, 0.046, 0.3946], ["C", 0.7455, 0.7449, 0.3954], ["C", 0.8462, 0.4425, 0.3969], ["C", 0.9448, 0.1431, 0.4021], ["C", 0.0447, 0.8484, 0.4056], ["C", 0.1531, 0.5513, 0.4066], ["Si", 0.0989, 0.199, 0.3661], ["Si", 0.1948, 0.9009, 0.3654], ["Si", 0.2961, 0.5994, 0.364], ["Si", 0.3969, 0.3008, 0.3625], ["Si", 0.4967, 0.0004, 0.3603], ["Si", 0.5992, 0.699, 0.3597], ["Si", 0.7016, 0.3989, 0.3599], ["Si", 0.8014, 0.0978, 0.3618], ["Si", 0.9022, 0.7991, 0.3637], ["Si", 0.0036, 0.4986, 0.3654], ["C", 0.15, 0.05, 0.3263], ["C", 0.45, 0.15, 0.3263], ["C", 0.35, 0.45, 0.3263], ["C", 0.65, 0.55, 0.3263], ["C", 0.55, 0.85, 0.3263], ["C", 0.85, 0.95, 0.3263], ["C", 0.75, 0.25, 0.3263], ["C", 0.05, 0.35, 0.3263], ["C", 0.95, 0.65, 0.3263], ["C", 0.25, 0.75, 0.3263], ["Si", 0.0, 0.0, 0.29], ["Si", 0.3, 0.1, 0.29], ["Si", 0.2, 0.4, 0.29], ["Si", 0.5, 0.5, 0.29], ["Si", 0.4, 0.8, 0.29], ["Si", 0.7, 0.9, 0.29], ["Si", 0.6, 0.2, 0.29], ["Si", 0.9, 0.3, 0.29], ["Si", 0.8, 0.6, 0.29], ["Si", 0.1, 0.7, 0.29], ["C", 0.25, 0.25, 0.2538], ["C", 0.35, 0.95, 0.2538], ["C", 0.45, 0.65, 0.2538], ["C", 0.55, 0.35, 0.2538], ["C", 0.65, 0.05, 0.2538], ["C", 0.75, 0.75, 0.2538], ["C", 0.85, 0.45, 0.2538], ["C", 0.95, 0.15, 0.2538], ["C", 0.05, 0.85, 0.2538], ["C", 0.15, 0.55, 0.2538], ["Si", 0.1, 0.2, 0.2175], ["Si", 0.2, 0.9, 0.2175], ["Si", 0.3, 0.6, 0.2175], ["Si", 0.4, 0.3, 0.2175], ["Si", 0.5, 1.0, 0.2175], ["Si", 0.6, 0.7, 0.2175], ["Si", 0.7, 0.4, 0.2175], ["Si", 0.8, 0.1, 0.2175], ["Si", 0.9, 0.8, 0.2175], ["Si", 1.0, 0.5, 0.2175], ["C", 0.15, 0.05, 0.1813], ["C", 0.45, 0.15, 0.1813], ["C", 0.35, 0.45, 0.1813], ["C", 0.65, 0.55, 0.1813], ["C", 0.55, 0.85, 0.1813], ["C", 0.85, 0.95, 0.1813], ["C", 0.75, 0.25, 0.1813], ["C", 0.05, 0.35, 0.1813], ["C", 0.95, 0.65, 0.1813], ["C", 0.25, 0.75, 0.1813], ["Si", 0.0, 0.0, 0.145], ["Si", 0.3, 0.1, 0.145], ["Si", 0.2, 0.4, 0.145], ["Si", 0.5, 0.5, 0.145], ["Si", 0.4, 0.8, 0.145], ["Si", 0.7, 0.9, 0.145], ["Si", 0.6, 0.2, 0.145], ["Si", 0.9, 0.3, 0.145], ["Si", 0.8, 0.6, 0.145], ["Si", 0.1, 0.7, 0.145], ["C", 0.25, 0.25, 0.1088], ["C", 0.35, 0.95, 0.1088], ["C", 0.45, 0.65, 0.1088], ["C", 0.55, 0.35, 0.1088], ["C", 0.65, 0.05, 0.1088], ["C", 0.75, 0.75, 0.1088], ["C", 0.85, 0.45, 0.1088], ["C", 0.95, 0.15, 0.1088], ["C", 0.05, 0.85, 0.1088], ["C", 0.15, 0.55, 0.1088], ["Si", 0.1029, 0.2058, 0.0708], ["Si", 0.1992, 0.9069, 0.0728], ["Si", 0.297, 0.5994, 0.0718], ["Si", 0.4001, 0.3016, 0.0692], ["Si", 0.5028, 0.0019, 0.0733], ["Si", 0.6004, 0.6957, 0.0736], ["Si", 0.698, 0.3968, 0.0719], ["Si", 0.8019, 0.0989, 0.0735], ["Si", 0.8999, 0.8012, 0.0737], ["Si", 0.9998, 0.5018, 0.0725], ["C", 0.1573, 0.0592, 0.0327], ["C", 0.4618, 0.1502, 0.0337], ["C", 0.3417, 0.4532, 0.0302], ["C", 0.6456, 0.5456, 0.0348], ["C", 0.553, 0.8477, 0.0401], ["C", 0.853, 0.9496, 0.0372], ["C", 0.7552, 0.2462, 0.0374], ["C", 0.0504, 0.3566, 0.0345], ["C", 0.9477, 0.6541, 0.0375], ["C", 0.2458, 0.7559, 0.0384], ["Si", 0.9989, 0.0074, 0.0008], ["Si", 0.3214, 0.0915, 0.9962], ["Si", 0.1765, 0.4276, 0.9912], ["Si", 0.4894, 0.5212, 0.9963], ["Si", 0.3997, 0.8064, 0.0075], ["Si", 0.7047, 0.8835, 0.0038], ["Si", 0.6278, 0.1734, 0.9975], ["Si", 0.8997, 0.3016, 0.0011], ["Si", 0.8002, 0.5978, 0.0023], ["Si", 0.0926, 0.7207, 0.0028], ["O", 0.0857, 0.7138, 0.5049], ["Mg", 0.3542, 0.9335, 0.607], ["O", 0.0835, 0.8516, 0.8314], ["O", 0.4323, 0.6261, 0.5424], ["O", 0.5381, 0.3152, 0.7766], ["O", 0.0751, 0.1859, 0.8521], ["Ga", 0.8329, 0.2814, 0.5738], ["O", 0.7597, 0.0116, 0.7071], ["O", 0.7491, 0.7411, 0.9766], ["O", 0.3456, 0.1736, 0.9502], ["Ga", 0.2961, 0.4262, 0.6711], ["O", 0.5928, 0.0305, 0.8006], ["Mg", 0.4074, 0.7199, 0.7272], ["O", 0.2621, 0.1036, 0.63], ["O", 0.288, 0.4663, 0.6084], ["Mg", 0.5953, 0.7126, 0.8178], ["Ga", 0.7711, 0.6141, 0.5906], ["O", 0.9686, 0.3219, 0.4771], ["Ga", 0.1478, 0.0357, 0.8227], ["Mg", 0.1301, 0.5574, 0.7546], ["Mg", 0.8312, 0.145, 0.6634], ["O", 0.6018, 0.5715, 0.6164], ["O", 0.2666, 0.2891, 0.7189], ["O", 0.2747, 0.7659, 0.4605], ["O", 0.0342, 0.0383, 0.7648], ["O", 0.2687, 0.9995, 0.8768], ["O", 0.4058, 0.2625, 0.5567], ["O", 0.1851, 0.408, 0.497], ["O", 0.3475, 0.7503, 0.6385], ["Mg", 0.9958, 0.5017, 0.5122], ["Mg", 0.9395, 0.4532, 0.6708], ["O", 0.1318, 0.5872, 0.9726], ["O", 0.4766, 0.1526, 0.4588], ["O", 0.4635, 0.3, 0.6587], ["Mg", 0.7666, 0.5303, 0.8553], ["O", 0.4448, 0.9281, 0.5441], ["Mg", 0.4345, 0.9957, 0.9105], ["Ga", 0.4193, 0.6151, 0.6038], ["Ga", 0.0679, 0.8736, 0.7358], ["O", 0.5781, 0.1287, 0.8827], ["O", 0.8087, 0.9337, 0.4596], ["O", 0.809, 0.217, 0.7959], ["Ga", 0.9544, 0.2978, 0.8235], ["O", 0.8729, 0.9873, 0.6191], ["Mg", 0.973, 0.8535, 0.5432], ["O", 0.6524, 0.0158, 0.9758], ["O", 0.0466, 0.862, 0.9756], ["O", 0.7305, 0.2444, 0.4576], ["Mg", 0.7063, 0.9697, 0.5856], ["Mg", 0.4936, 0.1157, 0.5252], ["O", 0.7509, 0.7817, 0.555], ["Ga", 0.3727, 0.4953, 0.8471], ["Mg", 0.4779, 0.192, 0.8241], ["Mg", 0.609, 0.4424, 0.6671], ["O", 0.7409, 0.2972, 0.6286], ["O", 0.1317, 0.5211, 0.6862], ["Ga", 0.9152, 0.826, 0.8592], ["O", 0.9043, 0.6527, 0.8849], ["Ga", 0.3934, 0.3941, 0.7522], ["O", 0.6644, 0.2588, 0.9536], ["O", 0.3696, 0.3163, 0.867], ["Mg", 0.2352, 0.2663, 0.5946], ["Mg", 0.2181, 0.2082, 0.8966], ["O", 0.9187, 0.7472, 0.7279], ["Ga", 0.5996, 0.9315, 0.6882], ["Mg", 0.0855, 0.185, 0.5105], ["Mg", 0.5598, 0.7701, 0.5275], ["Mg", 0.1662, 0.7146, 0.6665], ["Mg", 0.076, 0.0268, 0.6221], ["O", 0.8719, 0.3665, 0.8777], ["O", 0.7269, 0.5699, 0.7912], ["O", 0.1424, 0.3556, 0.9438], ["Mg", 0.8881, 0.8329, 0.6649], ["O", 0.3916, 0.4541, 0.4607], ["O", 0.8328, 0.9865, 0.887], ["O", 0.5484, 0.8414, 0.4586], ["O", 0.6139, 0.7551, 0.7142], ["Mg", 0.3641, 0.443, 0.5312], ["O", 0.2987, 0.6307, 0.8823], ["Ga", 0.661, 0.9615, 0.8572], ["O", 0.5034, 0.4646, 0.9473], ["O", 0.0147, 0.0036, 0.4926], ["Mg", 0.5004, 0.2936, 0.916], ["O", 0.3605, 0.9352, 0.9753], ["O", 0.429, 0.5246, 0.7061], ["O", 0.1457, 0.9071, 0.573], ["O", 0.2996, 0.5052, 0.7911], ["O", 0.9439, 0.1523, 0.9744], ["O", 0.7662, 0.8399, 0.8184], ["O", 0.9856, 0.2539, 0.6787], ["O", 0.2522, 0.0773, 0.4851], ["Mg", 0.4833, 0.654, 0.9099], ["Mg", 0.785, 0.1805, 0.9013], ["Mg", 0.2498, 0.8795, 0.5193], ["Mg", 0.5548, 0.2203, 0.6072], ["O", 0.022, 0.3971, 0.7764], ["O", 0.0262, 0.2322, 0.571], ["O", 0.4313, 0.9719, 0.7144], ["O", 0.8954, 0.6459, 0.635], ["O", 0.6516, 0.552, 0.4579], ["Mg", 0.7917, 0.0273, 0.7729], ["Ga", 0.4335, 0.9636, 0.7759], ["Ga", 0.7616, 0.6496, 0.7363], ["O", 0.5587, 0.998, 0.6311], ["O", 0.4197, 0.7849, 0.7949], ["O", 0.8605, 0.4564, 0.9748], ["O", 0.0774, 0.8965, 0.6737], ["O", 0.6858, 0.1524, 0.5547], ["O", 0.7641, 0.4762, 0.7079], ["Mg", 0.3621, 0.1415, 0.6844], ["O", 0.926, 0.6243, 0.4585], ["O", 0.5616, 0.5512, 0.8598], ["Mg", 0.0011, 0.4971, 0.9132], ["O", 0.3096, 0.0924, 0.7936], ["Mg", 0.2767, 0.8008, 0.8494], ["Mg", 0.7253, 0.3754, 0.7654], ["Mg", 0.0732, 0.2351, 0.7353], ["O", 0.4469, 0.6797, 0.9769], ["O", 0.8447, 0.4702, 0.555], ["O", 0.5369, 0.8382, 0.8853], ["O", 0.2052, 0.743, 0.7357]]}, "definitions": "The barrier for holes is the channel's valence edge less the insulator's, and that for electrons is the insulator's conduction edge less the channel's. By our own rule, the glass's valence edge passes over one filled level for every 20 anions, which in oxides usually puts it 0.2 to 0.7 eV under the highest, and with nitrogen can put it further. Its conduction edge passes over up to as many empty levels that are spread over fewer than ten atoms.", "run_times": ["r²SCAN and HSE06 on the channel's crystal in our DFT code (8 atoms): 9 s on 16 vCPUs (AMD EPYC).", "melt, quench and vibrations of the glass with PET-MAD, 6 runs (129 atoms): 2,548 to 2,621 s each on 4 vCPUs (AMD EPYC).", "r²SCAN relaxation of the glass in our DFT code, 6 runs (129 atoms): 105 to 604 s each on 16 vCPUs (AMD EPYC, Intel Xeon).", "levels of the glass in our DFT code, once with HSE06 and twice with dielectric-dependent PBE0, 6 runs (129 atoms): 422 to 652 s each on 16 vCPUs (AMD EPYC, Intel Xeon).", "melt and quench of the insulator on the channel with PET-MAD, 10 runs (251 atoms): 547 to 1,607 s each on 16 vCPUs (AMD EPYC, Intel Xeon).", "r²SCAN relaxation of the stack in our DFT code, 10 runs (251 atoms): 83 to 375 s each on 16 vCPUs (AMD EPYC, Intel Xeon)."]}